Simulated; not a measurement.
{"formula": "Y3Sc4S8", "space_group": "C2/m", "property": "electric field gradients and quadrupole couplings", "method": {"name": "r²SCAN", "program": "dft", "known_error": "In our tests on 74 crystals, 83 quadrupole couplings of various elements lay typically 10% from the measured ones, and within 25% four times in five, though small ones can be far off."}, "caution": "Some of these results are doubtful; see the notes after them.", "values": {"sites": null}, "structure": {"cell": {"a": 10.711, "b": 10.709, "c": 7.536, "beta": 134.67}, "sites": [["Y", "2a", 0, 0, 0], ["Y", "4f", 0.25, 0.25, 0.5], ["Sc", "2b", 0, 0.5, 0], ["Sc", "2d", 0, 0.5, 0.5], ["Sc", "4e", 0.25, 0.25, 0], ["S", "4g", 0, 0.2552, 0], ["S", "4h", 0, 0.2547, 0.5], ["S", "4i", 0.2596, 0, 0.0086], ["S", "4i", 0.2601, 0, 0.5105]], "relaxed_in": "r²SCAN", "starting_structure": "a calculated one from the Alexandria database"}, "ground_state": {"method": "r²SCAN", "program": "dft", "energy_above_hull_meV_per_atom": 25, "magnetic_order": "none"}, "notes_on_the_results": {"notes": ["The gradients are for atoms at rest. Vzz is the tensor's principal value of largest size, in 10²¹ V/m², and η its asymmetry. C_Q is the size of eQVzz/h, for ⁴⁵Sc, which has spin 7/2 and Q = −220 mb (Stone, IAEA, INDC(NDS)-0833, 2021). A site's number counts its element's sites in the structure's order. None is given as a value, since a gradient at Sc didn't settle.", "The gradient at Sc1 didn't settle, since its Vzz of about −0.13 changes by 0.06 on a coarser mesh of k-points.", "At Sc2, Vzz = +0.084 at 38° to its shortest bond (to S) and η = 0.55, so ⁴⁵Sc has C_Q = 0.445 MHz and its highest NQR line at 0.092 MHz. A coarser mesh of k-points changes it by 19%.", "The gradient at Sc3 didn't settle, since its Vzz of about +0.14 changes by 0.08 on a coarser mesh of k-points.", "Vzz at other sites: Y1 −0.55, Y2 +0.83, S1 −1.93 (with η = 0.90, so of unsure sign), S2 +2.59, S3 +1.74 (with η = 0.81, so of unsure sign), S4 +1.35.", "At another element's site that isn't called unsure, a coarser mesh of k-points may change the gradient by up to a quarter, or by 0.04 × 10²¹ V/m² where it is small."]}, "run_times": {"this_property": ["r²SCAN single point with electric field gradients, 2 runs (15 atoms): 12 s (300 k-points) and 19 s (576 k-points) on 16 vCPUs (AMD EPYC)."]}}